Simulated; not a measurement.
{"formula": "Zn2GeS4", "space_group": "I-42m", "property": "Bader charges", "method": {"name": "r²SCAN, with Bader's analysis of the density", "program": "our DFT code", "known_error": "In our tests on over 100 crystals, our DFT code's and VASP's mean charges of an element differed by 0.01 e in the median, and by about 0.3 e at most, in perchlorates, where our DFT code's match a calculation with all the electrons."}, "notes": ["A Bader charge is not an oxidation state: in a salt it's usually smaller, and in an alloy it also counts how the atoms share the space.", "Our own script averages the atoms' charges, and gives any maximum of the density on a bond between two like atoms of a non-metal or metalloid to those atoms.", "The remaining notes are on the crystal's structure and ground state.", "The gap in r²SCAN is typically 20 to 30% too narrow, by our tests."], "structure": {"cell": {"a": 5.456, "c": 9.988}, "sites": [["Zn", "4d", 0, 0.5, 0.25], ["Ge", "2a", 0, 0, 0], ["S", "8i", 0.2445, 0.2445, 0.1179]], "relaxed_in": "r²SCAN", "starting_structure": "a calculated one from the Materials Project"}, "values": {"mean_charges_e": {"Zn": 0.97, "Ge": 1.44, "S": -0.84}, "mean_basin_volumes_Å3": {"Zn": 13.2, "Ge": 12.8, "S": 27.4}}, "ground_state": {"method": "r²SCAN", "program": "our DFT code", "energy_above_hull_meV_per_atom": 7, "magnetic_order": "none"}, "run_times": {"this_property": ["Our DFT code, r²SCAN single point with Bader charges (7 atoms, 245 k-points): 11 s on 4 vCPUs (AMD EPYC)."]}}